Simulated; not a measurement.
{"formula": "Ag2SiSe3", "space_group": "P2_1/c", "property": "point defect", "of": {"defect": "F on Se's site", "site": ["Se", "4e", 0.0387, 0.7473, 0.8476]}, "method": {"name": "r²SCAN supercell at one k-point, searched from several starting structures in PBEsol, corrected for its size, and set against HSE06's band edges", "program": "VASP 6.6.1, with our DFT code for the band edges and the permittivity, and pydefect 0.10.1 for the correction"}, "notes": ["Only the nearest neighbours are listed, so longer bonds may be left out.", "The remaining notes are on the crystal's structure and ground state.", "r²SCAN puts Cu's and Ag's filled d levels too high, so such a compound's gap is typically 0.6 to 1.1 eV too narrow, and can close."], "caution": "Some of these results are doubtful; see the notes after them.", "values": {"stable_charges": null, "transition_levels": null, "formation_energy_with_fermi_level_at_valence_band_top_eV": null, "formation_energy_with_fermi_level_in_mid_gap_eV": null}, "structure": {"cell": {"a": 6.865, "b": 6.967, "c": 13.838, "beta": 117.86}, "sites": [["Ag", "4e", 0.013, 0.1344, 0.3654], ["Ag", "4e", 0.266, 0.5412, 0.7605], ["Si", "4e", 0.341, 0.6551, 0.4993], ["Se", "4e", 0.0387, 0.7473, 0.8476], ["Se", "4e", 0.3448, 0.1772, 0.0239], ["Se", "4e", 0.3874, 0.6964, 0.1523]], "relaxed_in": "r²SCAN", "starting_structure": "a guess, made by putting other elements into another crystal's structure, and relaxing or resizing it with learned potentials"}, "ground_state": {"method": "r²SCAN", "program": "our DFT code", "energy_above_hull_meV_per_atom": 18, "magnetic_order": "none"}, "notes_on_the_results": {"notes": ["Charges from +1 to −1 were calculated, in a supercell of 48 atoms whose images lie 9.8 Å apart. There, at one mean-value k-point, away from Γ, VASP relaxed 14 defect structures with PBEsol, and then, with r²SCAN, the best at each charge that the defect held. A relaxation stops, often at its first step in the second functional, once it is predicted to gain under 4 meV more in the first or 8 meV in the second, and that gain is counted. One that runs out of steps may have up to 50 meV left. The size correction (after Kumagai and Oba) uses a static permittivity of 10.3 to 12.2 by axis. Of two sites it is on the one that is lowest at a charge of +1, by 0.82 eV in PBEsol. Its other charges were started only there, and on another site its levels may differ.", "The band edges are HSE06's, by our DFT code, 1.7 eV apart. Aligned by the mean electrostatic potential, HSE06's valence-band top lies 0.39 eV below r²SCAN's, and its conduction-band bottom 0.18 eV above r²SCAN's, whose gap is 1.12 eV with the supercell's settings. Unless it is said below, a deep level stays put while those edges move, so its depth changes by that edge's shift.", "The defect's levels aren't settled, since at a charge of −1 the whole cell rearranged. Started from the same rearrangement, the perfect supercell gains nothing that matters in PBEsol, so the rearrangement is the defect's own, and reaches too far for this cell.", "The study goes on without counting those runs of the defect, so none of the numbers below is settled. That leaves no calculated state at a charge of −1, though one there may be stable. It may lie far lower, so any formation energy below may be far too high, and any charge beyond those that were calculated is a guess. As the Fermi level rises through the gap, the defect's charge goes from +1 to 0. (+1/0) is shallow: no deeper state of its electron was found, and a hydrogen-like model with a calculated band mass of 0.18 free-electron masses binds it by roughly 0.02 eV.", "At a charge of +1, it has 1 Si at 1.60 Å, where Se had 1 Si at 2.26 Å and 4 Ag at 2.68 to 2.92 Å (of which 4 Ag are now 3.77 to 4.42 Å away), and lies 0.8 Å off the site, and 4 Ag atoms have moved 0.9 to 1.1 Å off their sites.", "Formation energy, not settled: 1.16 eV with the Fermi level in mid-gap (0.31 eV at the valence-band top and 1.98 eV at the conduction-band bottom), under the conditions of growth that favour the defect most, with chemical potentials, counted from the elements at 0 K, of −4.10 eV for F and −0.54 eV for Se, in equilibrium with elemental Ag, solid Ag₈SiSe₆ from Alexandria, solid SiSe₂ (structure by analogy) and solid SiF₄ from the Materials Project. These energies put the crystal 18 meV per atom above its competing phases of other formulas, which is within the functional's error, so it is taken as level with them, which narrows the chemical potentials' range or fixes them.", "At a charge of +1 at least one starting structure didn't settle, or rearranged the whole cell, and is left out. It didn't settle on every site, so a lower one may have been missed.", "These further numbers aren't settled. A state at a charge of −1 isn't counted, since the whole cell rearranged. If it is counted, then by r²SCAN's own states, at +1 and −1, (+1/−1) lies 0.42 eV below the conduction-band bottom.", "The remaining notes are on the crystal's structure and ground state.", "An estimate puts this formula's other structure higher. It rests on a stored DFT result in our DFT code's r²SCAN+rVV10, shifted by a fit to the scale of our DFT code's r²SCAN. Only the shift depends on a structure that a learned potential relaxed."], "on_the_method": {"known_error": "Twenty donors' levels were 0.15 eV from measured ones on average, but the seven deeper than 0.1 eV were 0.4 off and the worst 1.4; formation energies were 0.5 eV off for Schottky and Frenkel pairs, nearly all in halides, and a like calculation of neutral oxygen vacancies was 0.8 eV off."}}, "run_times": {"this_property": ["Our DFT code, r²SCAN single point (24 atoms, 18 k-points): 22 s on 4 vCPUs (AMD EPYC).", "Our DFT code, HSE06 single point with band energies (24 atoms, 36 k-points, bands at 3 k-points): 8.3 min on 32 vCPUs (AMD EPYC).", "Our DFT code, r²SCAN single point with band energies (24 atoms, 36 k-points, bands at 4 k-points): 13 s on 16 vCPUs (AMD EPYC).", "Our DFT code, r²SCAN DFPT Γ-point phonons, permittivity and Born charges with their ground state (24 atoms, 48 k-points, further k-points of its own for the field's response): 8.9 min on 16 vCPUs (AMD EPYC).", "pydefect, finite-size charge corrections, 13 runs: 2 to 3 s each on 4 vCPUs (AMD EPYC), summing to 38 s.", "Its runs, timed or not, include those on the perfect crystal, and any on an element, but not those behind its hull of competing phases."]}}